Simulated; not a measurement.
{"formula": "HfO2", "space_group": "P2_1/c", "property": "point defect", "of": {"defect": "B on Hf's site"}, "method": {"name": "HSE06 supercell at one k-point, with the atoms relaxed from where r²SCAN left them after a search in PBEsol, and corrected for its size, with r²SCAN's changes of energy in a larger supercell of 144 atoms", "program": "VASP 6.6.1, with our DFT code for the band gap and the permittivities, and pydefect 0.10.1 for the correction", "known_error": "This sort of defect wasn't checked systematically, but donors' levels deeper than 0.1 eV were 0.3 eV from measured ones on average, and anion vacancies' 0.5 eV; it binds localised holes less deeply than our study in r²SCAN, by up to 2 eV in the widest gaps; those tests had no larger supercell and no relaxation in the hybrid. This method failed a later check on impurities of many sorts, though it would have passed without the cases in Ge. It missed 11 of 52 measured levels, and we allowed at most a fifth. With each missed one put at a band edge, it was off by 17% of the gap on average, and a guess of mid-gap by 24%. That leaves out 54 more, which it hadn't settled or hadn't been run for. Of the 33 in hosts other than Ge it missed 2, and was off by 9%, against that guess's 24%."}, "notes": ["Charges from +3 to −1 were calculated, in a supercell of 72 atoms whose images lie 9.5 Å apart. There, at one mean-value k-point, away from Γ, VASP relaxed 59 defect structures with PBEsol, and then, with r²SCAN, the best at each charge that the defect held. A relaxation stops, often at its first step in the second functional, once it is predicted to gain under 4 meV more in the first or 8 meV in the second, and that gain is counted. One that runs out of steps may have up to 50 meV left. The size correction (after Kumagai and Oba) uses a static permittivity of 15 to 20 by axis.", "This B has no valence electron left to give once the defect's charge is −1, so at +3 the further holes are on the host's atoms. Only the nearest neighbours are listed, so longer bonds may be left out.", "The remaining notes are on the crystal's structure and ground state.", "The gap in r²SCAN is typically 20 to 30% too narrow, by our tests."], "caution": "Some of these results are doubtful; see the notes after them.", "values": {"host_band_gap_eV": 5.72, "stable_charges": [3, -1], "further_charges_may_be_stable": true, "transition_levels": [{"charges": "+3/-1", "above_valence_band_eV": 0.87, "below_conduction_band_eV": 4.85}]}, "structure": {"cell": {"a": 5.115, "b": 5.181, "c": 5.296, "beta": 99.48}, "sites": [["Hf", "4e", 0.2238, 0.0419, 0.2918], ["O", "4e", 0.0519, 0.7424, 0.5216], ["O", "4e", 0.4302, 0.1667, 0.6556]], "relaxed_in": "r²SCAN", "starting_structure": "a measured one from the Crystallography Open Database"}, "ground_state": {"method": "r²SCAN", "program": "our DFT code", "energy_above_hull_meV_per_atom": 0, "magnetic_order": "none"}, "notes_on_the_results": {"notes": ["VASP then relaxed the perfect cell and six of the defect's structures in HSE06, on the same lattice. The perfect cell's atoms moved by up to 0.01 Å, which gained 0.02 eV, and the defect's structures were given the same moves beforehand. The valence-band top is the perfect cell's highest level, moved by r²SCAN's step from its k-point to the true top. The gap of 5.72 eV is HSE06's by our DFT code on r²SCAN's structure, plus the 0.03 eV by which relaxing widened it at the cell's k-point. These values leave out spin–orbit coupling, which hardly changes the ground state's gap.", "With r²SCAN, VASP also relaxed the states that are stable or nearly so in a larger supercell, of 144 atoms whose images lie 12.4 Å apart, and corrected them likewise. That changed their energies by +0.11 eV at +3, +0.09 eV at +2, +0.10 eV at +1, +0.04 eV at 0 and +0.05 eV at −1. HSE06 wasn't run in that cell, and its energies at those charges are given the same changes.", "As the Fermi level rises through the gap, the defect's charge goes from +3 to −1. (+3/−1) lies 0.87 eV above the valence-band top and 4.85 eV below the conduction-band bottom. It takes more than one electron at once (negative U), and there the charge +2 lies 0.29 eV higher, +1 lies 0.20 eV higher and 0 lies 0.00 eV higher.", "Counting from the valence-band top, the study from r²SCAN's energies, in HSE06's gap of 5.69 eV on r²SCAN's structure, has (+3/0) unsettled at 0.59 eV; (0/−1) at 1.14 eV. That study's energy at a charge of 0 isn't plain r²SCAN's, whose self-interaction tends to spread a carrier. The trapped hole's energy is taken from its orbital, as calculated in the same structure without that carrier.", "At a charge of −1, it has 3 O at 1.37 to 1.40 Å, where Hf had 7 O at 2.04 to 2.25 Å (of which 4 O are now 3.15 to 3.36 Å away), and lies 1.3 Å off the site. At a charge of +3, it has 4 O at 1.40 to 1.92 Å, where Hf had 7 O at 2.04 to 2.25 Å (of which 3 O are now 2.70 to 3.34 Å away), and lies 1.3 Å off the site, and one O atom has moved 2.0 Å towards the defect's site, and two O have formed a bond of 1.43 Å.", "At a charge of +1 it can rearrange, but the best such structure that was found misses being stable by 0.20 eV where it comes nearest: it has 3 O at 1.39 Å, where Hf had 7 O at 2.04 to 2.25 Å (of which 4 O are now 2.63 to 3.34 Å away), and lies 1.3 Å off the site, and one O atom has moved 1.2 Å off its site, and two O have formed a bond of 1.48 Å.", "The defect's own relaxation in HSE06 gained 0.03 eV at +3, 0.03 eV at +2, 0.02 eV at +1, 0.02 eV at 0 and 0.01 eV at −1. With self-interaction taken out, the study in r²SCAN traps a hole 1.14 eV from the valence-band top, at a charge of 0. Methods can differ by half an eV or more on such a carrier, even on one structure.", "The following capture's numbers are only for information, and aren't settled, since one of its two states isn't counted as stable. At a charge of 0 the defect can capture an electron from the conduction-band bottom, which frees 4.85 eV. The atoms then move, by 3.4 amu^½ Å in mass-weighted distance, and give 1.58 eV to phonons, so the emission peaks at 3.28 eV. Of that relaxation, 0.32 eV is the correction for the cell's size, mostly for the ions' polarisation beyond it. The motion and its forces are only those within the cell. By the forces that set off that motion, the phonons' mean energy is 60 meV, and so the Huang–Rhys factor is 26. That makes the band 0.72 eV wide at half its height in the cold, and 0.80 eV at 300 K. The two states' parabolas cross 1.7 eV up, which is the classical barrier to capture without light. Any error in HSE06's gap passes into these energies. This capture is at the level (0/−1), 0.87 eV above the valence-band top and 4.85 eV below the conduction-band bottom. That isn't among the levels above, since the state at a charge of 0 misses being stable by 0.00 eV where it comes nearest. In that state, with one unpaired electron and 86% of the atoms' spin on two O, it has 3 O at 1.37 to 1.40 Å, where Hf had 7 O at 2.04 to 2.25 Å (of which 4 O are now 3.13 to 3.41 Å away), and lies 1.3 Å off the site.", "HSE06 often makes so wide a gap too narrow, by a few tenths of an eV or, in the widest, by over 2 eV, so levels may lie further from one edge or both than is given, and one just inside the true gap may be missed.", "The functionals r²SCAN and HSE06 agree that this defect can turn positive (a donor level) or negative (an acceptor level), but not on its charges: in r²SCAN it is stable at a charge of +3, 0 and −1; in HSE06 at +3 and −1. A level counts here however deep it is, and needn't dope the crystal. Further charges may be stable in HSE06. No level has a value in two of them. These results aren't independent: the hybrid starts from r²SCAN's structures and spins and tries no other charge, and r²SCAN takes HSE06's band edges. The defect wasn't calculated in DD-RSH-CAM.", "Across a series of dopants on Hf's site in this crystal, r²SCAN and HSE06 agree on the trend of the levels that both give as values. Among 7 dopants, 18 pairs of those levels have the same charges and lie at least 5% of the gap apart in some functional, and both put 18 of these pairs in the same order. That leaves out any level that one of them doesn't settle, on which they may agree less. On whether a dopant can turn positive, negative, both or neither anywhere in the gap, they agree for 7 of the 7 whose stable charges both give. DD-RSH-CAM has too few of those levels to be compared."]}, "run_times": {"this_property": ["Our DFT code, r²SCAN single point (12 atoms, 72 k-points): 15 s on 4 vCPUs (Intel Xeon).", "Our DFT code, HSE06 single point with band energies (12 atoms, 40 k-points, bands at 5 k-points): 63 s on 16 vCPUs (Intel Xeon).", "Our DFT code, r²SCAN single point with band energies (12 atoms, 126 k-points, bands at 4 k-points): 15 s on 4 vCPUs (Intel Xeon).", "Our DFT code, r²SCAN DFPT Γ-point phonons, permittivity and Born charges with their ground state (12 atoms, 72 k-points, further k-points of its own for the field's response): 29 s on 16 vCPUs (Intel Xeon).", "pydefect, finite-size charge corrections, 76 runs: 1 to 4 s each on 4 vCPUs, summing to 3.3 min.", "Its runs, timed or not, include those on the perfect crystal, and the semilocal search for the defect's structures."]}}